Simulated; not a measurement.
{"reaction": "PdCl2(PMe3)2 → PdCl(PMe3)2 + Cl", "what": "Loss of Cl from dichlorobis(trimethylphosphine)palladium as a radical, in the gas", "ligands": {"PMe3": "trimethylphosphine"}, "about": "Each species is calculated as one uncharged molecule in vacuum, in its lowest form found, whatever its form in a real solid, liquid or vapour. Molecules are chosen to fill series, and some have never been made.", "series": ["Loss of Cl from MCl2(PMe3)2 as a radical, in the gas"], "method": {"program": "The DFT code, in Gaussian basis sets, with all electrons and scalar relativity (X2C).", "structures": "Shapes, conformers and spins were searched with the learned potential OrbMol-v2. The lowest few of each spin were then relaxed in PBE0-D3(BJ), which also gave the harmonic vibrations. That used x2c-TZVPPall on C and H, and the energies' basis on other atoms.", "energies": "Single points on those structures, each with a search for lower electronic states, in x2c-TZVPPall (quadruple zeta from K on) with added diffuse functions, and with no counterpoise correction. Open shells are unrestricted, and so is a singlet where that lowers it. Each species has the spin that is lowest in ωB97M-V, which is the main method. ωB97M(2) is a double hybrid. Its second-order term can fail badly for a partly filled d shell, above all in the first row.", "CCSD(T)": "On restricted Hartree–Fock orbitals, in x2c-TZVPPall, plus MP2's change on going to x2c-QZVPPall with added diffuse functions. Hf to Hg instead have cc-pwCVTZ-PP and cc-pwCVQZ-PP, with core potentials. The valence is correlated, with any shells just under it, and the rest is frozen. It isn't extrapolated to a complete basis.", "thermal_terms": "An ideal gas at 1 bar, of rigid rotors with PBE0-D3(BJ)'s unscaled harmonic vibrations. The entropy of modes under about 100 cm⁻¹ is damped by Grimme's formula. Only one conformer counts, so entropies and free energies of floppy molecules are rough. All the methods share these terms, and the spin–orbit shift.", "charges_and_bond_orders": "Intrinsic charges and spin populations come from the DFT code's own form of intrinsic atomic orbitals, and bond orders are Wiberg–Mayer indices in similar orbitals.", "spin_orbit_coupling": "Its shift is that of self-consistent two-component PBE0, in a triple-zeta basis with spin–orbit core potentials on heavy atoms. A light degenerate radical has its first-order lowering instead, and a free F, Cl or Br atom has its hydride's shift plus that lowering (an atom's from the DFT code's built-in PBE atom)."}, "check_against_measurements": "This reaction counts as unchecked, as the check had too few cases like it. On 30 measured transition metals' bond enthalpies (nearly all to F, Cl or methyl, and none of them to Zr or Hf), ωB97M-V is off by a mean of 18 kJ/mol (4.8%), and passes the marks that were set beforehand.", "check_of_the_search": "Of 139 random reactions that were searched again, with 2.5 times the effort and other random starts, 0 of 263 species and 2 of 32 saddles came out over 4 kJ/mol lower. The largest fall in a barrier was 41 kJ/mol (13%). The reaction enthalpies moved by a mean of 0.1 kJ/mol (0.04%). That leaves out 1 whose repeat hadn't ended.", "products_less_reactants": {"enthalpy_at_298_K_kJ_per_mol": {"ωB97M-V": 364.0, "PBE0-D3(BJ)": 360.7, "r²SCAN-D4": 368.2, "ωB97M(2)": 368.3, "CCSD(T)": 360.9}, "agreement": "The 5 values agree on its sign. They span 8 kJ/mol, or 2% of ωB97M-V's.", "its_parts_kJ_per_mol": {"ωB97M-V electronic energy": 371.7, "spin–orbit shift": -3.6, "PBE0-D3(BJ) zero-point energy": -6.9, "heating to 298 K": 2.8}, "PBE0-D3(BJ)_entropy_at_298_K_J_per_mol_K": 154, "ωB97M-V_Gibbs_energy_at_1_bar_kJ_per_mol": {"298 K": 318, "500 K": 287, "700 K": 257}, "D3(BJ)_dispersion's_part_of_PBE0's_value_kJ_per_mol": 10.6}, "the_broken_bond_in_PBE0-D3(BJ)": {"ligand": "Cl", "distances_Å": {"Pd–Cl": 2.303}, "bond_order": 0.45, "relaxed_force_constant_N_per_m": 172, "ligand's_intrinsic_charge_e": -0.57, "ligand's_Bader_charge_e": -0.57, "electronic_energy_to_part_the_unrelaxed_fragments_kJ_per_mol": 391, "their_relaxation_afterwards_kJ_per_mol": {"the rest": -23, "the ligand": 0}}, "ceilings_on_the_rate": {"method": "A rough ceiling, as no path was searched: the equilibrium constant, times the rate at which the two products would rejoin if every collision of hard spheres 5 Å across did so, and at most kT/h. A barrier to rejoining, a change of spin or the need to line up makes the real rate lower, perhaps by powers of ten. It's the forward rate alone, in the high-pressure limit, so a small molecule at a reactor's pressure can be far slower, and a surface far faster. The rates aren't checked against measurements, and an error of 10 kJ/mol changes one 8-fold at 300 °C. The methods share their entropies, whose error can be tenfold too, and isn't in the spread.", "200 °C": {"log10_of_the_rate_per_s": {"ωB97M-V": -22.3, "PBE0-D3(BJ)": -21.9, "r²SCAN-D4": -22.8, "ωB97M(2)": -22.8, "CCSD(T)": -22.0}, "spread_across_methods_in_powers_of_ten": 0.8, "in_ωB97M-V": {"set_by": "the products' parting", "ΔH_kJ_per_mol": 364, "log10_of_the_prefactor_of_exp(−ΔH/RT)_per_s": 17.9}}, "300 °C": {"log10_of_the_rate_per_s": {"ωB97M-V": -15.4, "PBE0-D3(BJ)": -15.1, "r²SCAN-D4": -15.7, "ωB97M(2)": -15.8, "CCSD(T)": -15.1}, "spread_across_methods_in_powers_of_ten": 0.7, "in_ωB97M-V": {"set_by": "the products' parting", "ΔH_kJ_per_mol": 364, "log10_of_the_prefactor_of_exp(−ΔH/RT)_per_s": 17.8}}, "400 °C": {"log10_of_the_rate_per_s": {"ωB97M-V": -10.5, "PBE0-D3(BJ)": -10.2, "r²SCAN-D4": -10.8, "ωB97M(2)": -10.8, "CCSD(T)": -10.2}, "spread_across_methods_in_powers_of_ten": 0.6, "in_ωB97M-V": {"set_by": "the products' parting", "ΔH_kJ_per_mol": 364, "log10_of_the_prefactor_of_exp(−ΔH/RT)_per_s": 17.8}}}, "species": [{"species": "PdCl2(PMe3)2", "name": "dichlorobis(trimethylphosphine)palladium", "formula": "C6H18Cl2P2Pd", "spin": "singlet", "spins_tried": ["singlet", "triplet"], "starts_relaxed": {"by the learned potential": 38, "by DFT, until clearly higher": 4}, "in_PBE0-D3(BJ)": {"bonds_to_the_centre": [{"ligand": "Cl", "count": 2, "distances_Å": {"Pd–Cl": 2.303}, "bond_order": 0.45, "relaxed_force_constant_N_per_m": 172, "ligand's_intrinsic_charge_e": -0.57}, {"ligand": "PMe3", "count": 2, "distances_Å": {"Pd–P": 2.304}, "bond_order": 0.48, "relaxed_force_constant_N_per_m": 144, "ligand's_intrinsic_charge_e": 0.37}], "angles_degrees": {"Cl–Pd–Cl": [180], "Cl–Pd–P": [87, 93], "P–Pd–P": [180]}, "centre's_charge_e": {"intrinsic": 0.4, "Bader": 0.33}, "dipole_moment_D": 0.03, "highest_filled_level_eV": -6.44, "orbital_gap_eV": 5.02, "zero_point_energy_kJ_per_mol": 610.1, "entropy_at_298_K_J_per_mol_K": 584, "strongest_harmonic_infrared_bands_[cm⁻¹,km/mol]": [[759, 38], [858, 34], [966, 514], [1307, 80], [3055, 69]], "atoms_Å": "Pd 0.000 0.000 0.000; Cl -1.727 -0.197 -1.511; Cl 1.718 0.200 1.520; C 2.091 -2.686 -0.478; P 0.398 -2.269 0.021; C 0.229 -2.987 1.677; C -0.646 -3.315 -1.027; H 2.244 -2.386 -1.515; H 2.781 -2.127 0.153; H 2.274 -3.758 -0.380; H -0.802 -2.876 2.012; H 0.498 -4.045 1.674; H 0.878 -2.435 2.356; H -0.360 -4.364 -0.928; H -1.689 -3.183 -0.742; H -0.548 -2.997 -2.065; C -0.231 2.988 -1.677; P -0.394 2.268 -0.021; C -2.084 2.683 0.487; C 0.654 3.313 1.024; H -0.881 2.436 -2.355; H 0.800 2.880 -2.015; H -0.502 4.046 -1.671; H -2.231 2.379 1.523; H -2.777 2.124 -0.142; H -2.269 3.754 0.392; H 0.368 4.362 0.926; H 1.696 3.181 0.736; H 0.559 2.994 2.062"}}, {"species": "PdCl(PMe3)2", "name": "chlorobis(trimethylphosphine)palladium", "formula": "C6H18ClP2Pd", "spin": "doublet", "⟨S²⟩_in_ωB97M-V": 0.753, "starts_relaxed": {"by the learned potential": 32, "by DFT, until clearly higher": 3}, "in_PBE0-D3(BJ)": {"bonds_to_the_centre": [{"ligand": "Cl", "count": 1, "distances_Å": {"Pd–Cl": 2.337}, "bond_order": 0.41, "relaxed_force_constant_N_per_m": 139, "ligand's_intrinsic_charge_e": -0.66}, {"ligand": "PMe3", "count": 1, "distances_Å": {"Pd–P": 2.309}, "bond_order": 0.54, "relaxed_force_constant_N_per_m": 120, "ligand's_intrinsic_charge_e": 0.25}, {"ligand": "PMe3", "count": 1, "distances_Å": {"Pd–P": 2.255}, "bond_order": 0.58, "relaxed_force_constant_N_per_m": 156, "ligand's_intrinsic_charge_e": 0.22}], "angles_degrees": {"Cl–Pd–P": [92, 163], "P–Pd–P": [106]}, "centre's_charge_e": {"intrinsic": 0.2, "Bader": 0.07}, "centre's_intrinsic_spin_population": 0.54, "dipole_moment_D": 8.08, "highest_filled_level_eV": -4.7, "orbital_gap_eV": 2.79, "zero_point_energy_kJ_per_mol": 603.1, "entropy_at_298_K_J_per_mol_K": 573, "strongest_harmonic_infrared_bands_[cm⁻¹,km/mol]": [[298, 49], [955, 286], [978, 79], [1305, 59], [3044, 94]], "atoms_Å": "Pd 0.000 0.000 0.000; Cl -2.207 0.428 -0.635; C 0.110 -0.262 -3.391; P 0.801 0.735 -2.037; C 2.572 0.829 -2.477; C 0.217 2.413 -2.421; H 0.359 0.162 -4.367; H -0.972 -0.292 -3.258; H 0.493 -1.280 -3.329; H 3.078 1.533 -1.816; H 3.039 -0.150 -2.363; H 2.702 1.163 -3.510; H 0.668 3.124 -1.729; H -0.863 2.427 -2.272; H 0.463 2.696 -3.447; C 1.556 -1.223 2.878; P 1.817 -0.660 1.160; C 2.732 -2.071 0.450; C 3.146 0.571 1.382; H 1.115 -0.412 3.458; H 0.856 -2.058 2.880; H 2.494 -1.534 3.346; H 3.066 -1.820 -0.556; H 3.598 -2.334 1.062; H 2.066 -2.931 0.380; H 3.973 0.162 1.966; H 3.517 0.886 0.408; H 2.744 1.447 1.892"}}, {"species": "Cl", "name": "chlorine atom", "formula": "Cl", "smiles": "[Cl]", "spin": "doublet", "⟨S²⟩_in_ωB97M-V": 0.752}], "run_times": ["search over shapes, conformers and spins, with the learned potential OrbMol-v2, 2 runs (28 to 29 atoms): 229 to 348 s each on 4 vCPUs (AMD EPYC).", "PBE0-D3(BJ) relaxations and vibrations, in the DFT code, 2 runs (28 to 29 atoms): 670 to 1,283 s each on 16 vCPUs (AMD EPYC, Intel Xeon).", "single points in four functionals, with PBE0's charges and bond orders, in the DFT code, 2 runs (28 to 29 atoms): 339 to 455 s each on 16 vCPUs (AMD EPYC).", "PBE0-D3(BJ) relaxations and vibrations, in the DFT code (1 atoms): 5 s on 4 vCPUs (Intel Xeon).", "single points in four functionals, with PBE0's charges and bond orders, in the DFT code (1 atoms): 7 s on 4 vCPUs (Intel Xeon).", "PBE0 single points without and with spin–orbit coupling, in the DFT code, 2 runs (28 to 29 atoms): 66 to 332 s each on 8 vCPUs (AMD EPYC).", "CCSD(T) in a triple-zeta basis, and MP2 in a quadruple-zeta one, in the DFT code, 2 runs (28 to 29 atoms): 88 to 171 s each on one H200.", "PBE0 single points without and with spin–orbit coupling, in the DFT code (2 atoms): 3 s on 4 vCPUs (AMD EPYC).", "CCSD(T) in a triple-zeta basis, and MP2 in a quadruple-zeta one, in the DFT code (1 atoms): 4 s on 4 vCPUs (AMD EPYC).", "PBE0-D3(BJ) single points of the two unrelaxed fragments, in the DFT code (28 atoms): 48 s on 8 vCPUs (AMD EPYC)."]}